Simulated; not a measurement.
{"film": "amorphous In–Ga oxide (In:Ga = 1:1)", "defect": "one N in place of an O", "series": "N atoms in place of O in amorphous In–Ga oxide (In:Ga = 1:1), from site to site", "method": "Plane-wave PAW DFT in our DFT code, at the one k-point (¼, ¼, ¼) and at the film's own fixed lattice. r²SCAN found the structures, with the middle of a smooth cutoff at 330 eV in the searches and then at 540 eV. HSE06, DD-PBE0 and HISS are single points at those structures, at 510 eV. DD-PBE0 has 1/ε∞ = 0.275 of exact exchange, by the film's calculated ε∞, and HISS is a double range-separated hybrid. An even number of electrons was relaxed without spin, and then tested for a lower magnetic state in r²SCAN, but not in the hybrids. \"HSE06, relaxed\" is no single point, but has each structure converged again in HSE06. At each charge DFT relaxed starting structures about the site. Where a first round of those gave a form of the wanted sort, with an even number of electrons, a learned potential proposed more. The lowest form of that sort was taken, which needn't be the lowest in the cell. Where hops were searched, it then settled, step by step, into any lower minimum that it reaches with its charge kept, either over less than 0.2 eV or, if that minimum is no hop away, by a way no higher than its lowest hop. The film wasn't annealed about it. At −1 it's the ion N³⁻ at the chosen O's site, or within 2.5 Å of it. At 0 that N has one hole, and at +1 it's bonded to a neighbouring O, wherever the two then lie. A lone N with two holes, or one that is bonded to several O, wasn't searched. A single hole counts as trapped if two atoms have at least 0.45 of its spin in r²SCAN, by Hirshfeld's moments. r²SCAN tends to spread a hole, and to distort the film too little about it. It may find none where a hybrid would, and the hybrids' single points may bind one too weakly. That, or a missed form, would make the correlation energy U too low. A formation energy has the Fermi level at the same method's conduction edge, counts N from ½N₂ and O from ½O₂ at rest, and has Kumagai and Oba's correction for a charge's images. A level (q/q′) is the Fermi level at which those charges' lowest forms tie. Unless they say otherwise, levels are counted from the same method's conduction edge in the perfect cell, with its atoms at rest, so a positive one is in the band. The valence edge is that cell's highest filled level, and a level under it means that the holes would rather be in the band. Two charges' forms may lie at different places, and what is calculated from both then includes the energy of that move. The edges are from a 2×2×2 mesh through Γ. Electrons that spread over more than a quarter of the atoms are the band's, and give no value. Atoms' charges and spins, lengths and harmonic wavenumbers are r²SCAN's, the last with all but the defect's own atoms held. A free energy adds the ideal gases, those atoms' modes and an O₂'s spin states, less the chosen O's three modes for each O of the film that those atoms include or replace, and no other change in the film's vibrations or edges. To see whether the glass itself had relaxed, each of r²SCAN's forms was undone and relaxed, which can miss a gain. A form one hop away wasn't, and may include one. It's the end of a hop that was recorded, and others may end lower. In, Ga and Zn count as bonded to O, F or N within 2.65, 2.35 and 2.5 Å, and to Cl within 0.35 more. Two anions are bonded within 2.1 Å, or 2.3 with Cl. A metal's count of O leaves out an added O₂. Its bond to O is broken or made if it passes that length by 0.15 Å on both sides. Coordinates are in Å from the middle of the defect's anions, or from the O that has most of a lone hole, as are a form's distances to the chosen site and to other forms. The film's change leaves out any atom that is added or taken out, with its bonds.", "film's_making": "The film is modelled by 8 cubic, periodic and stoichiometric cells of 180 atoms, with no surface and no hydrogen of their own. A learned potential cooled each from a melt, at 10 K/ps from 1,900 to 700 K, at no pressure. r²SCAN relaxed the cells to zero pressure, though a cube keeps a shear stress of about 1 GPa, and aged them: it put a vacancy (neutral, and +2) or a proton at each O, or a hydride beside each metal atom, relaxed, undid that and relaxed again, and kept any form that was over 0.04 eV lower with no O–O or metal–metal bond. A wider search can still find lower ones. A sputtered or ALD film isn't made so, and its structure may differ.", "known_errors": "At 30 sites of ten such defects in three compositions, r²SCAN's search was repeated with up to twice the starts and other random shakes. Of their 55 forms, 51 kept their energy within 0.05 eV. The other four differed by 0.3 to 0.5 eV (20 to 35% of r²SCAN's mean gap), two each way, so a search can miss a lower form. In cells four times as large, relaxed again in r²SCAN at the lower cutoff and with no new search, 55 formation energies moved by 0.13 eV, and 39 levels by 0.12 (root mean squares; both about 9% of that gap). Those of charged added O, of two holes and of two trapped electrons moved by up to 0.5. At the same structures, 16 r²SCAN levels differed in VASP by 0.04 eV, and 47 formation energies by 0.08 (root mean squares; 3 and 6% of that gap). From each method's conduction edge, 27 two-electron levels of added O, and of N, F or Cl in an O's place, lay on average 0.60 eV higher in r²SCAN than in the RPA with G₀W₀'s edge, and 0.42 higher in HSE06 (20 and 14% of G₀W₀'s gap). DD-PBE0's and HISS's differed from the RPA's by 2 and 4% of it (root mean squares).", "lab_check": "No energy or level of this defect in an amorphous film was compared with a measurement, so those and their trends with composition are unchecked. In crystals, the enthalpies of making Zn₃N₂, GaN and InN from their metals' oxides and N₂, with O₂ given off, were compared with measured ones, at 298 K and with r²SCAN's harmonic modes. HSE06's were 8% too low (0.39 eV for each N; a root mean square), which misses our bar of 0.2 eV, DD-PBE0's 8%, r²SCAN's 6% and HISS's 3%. HSE06's changes between metals were off by 22% of the measured changes, within our bar of 50%. In crystalline ZnO, the (0/−1) level's depth under the conduction edge was compared with a measured optical threshold. HSE06's was 45% too shallow (0.95 eV), which misses our bar of 0.3 eV, r²SCAN's 72%, DD-PBE0's 30% and HISS's 27%, though a threshold can overstate a level's depth. There HSE06 puts most of the neutral form's hole on N, as is observed. The level's change between oxides is unchecked. HSE06's gap of amorphous InGaZnO₄ is 21% under measured ones, and DD-PBE0's and HISS's are 8 to 9% over.", "cell": {"atoms": "In36 Ga36 O108", "side_Å": 13.26, "film's_density_g/cm³": 6.02}, "site": "cell 7, site 116 (Ga3), an O that was chosen at random, apart from its cell's others", "that_O_in_the_perfect_film": {"its_metals_(and_how_many_O_each_has)": "Ga at 1.85 Å (4 O), Ga at 1.88 Å (4 O), Ga at 2.04 Å (5 O)", "Bader_charge_e": -1.33, "electron's_potential_energy_over_the_mean_at_O_eV": -0.17, "atoms_within_3.5_Å_of_it_xyz": "O 0.00 0.00 0.00; Ga -1.03 1.27 -0.85; Ga 0.18 -0.21 1.86; Ga 1.67 -0.49 -1.06; O 2.37 -0.27 0.81; O 0.92 -2.12 -1.62; O -2.21 1.77 0.57; O 1.01 0.36 -2.70; O -2.01 0.36 -2.10; O -1.59 -0.52 2.45; O -0.14 2.81 -1.28; O 0.45 1.41 2.78; O 0.90 -1.76 2.59; Ga -2.94 0.41 1.54; O 2.01 2.58 0.79; In -2.36 -1.72 -1.81; O -3.25 -1.08 0.42"}, "cell's_gap_eV": {"r²SCAN": 1.74, "HSE06": 2.77, "DD-PBE0": 3.71, "HISS": 3.72, "HSE06, relaxed": 2.83}, "calculated_static_permittivity_in_the_correction": 12.9, "charges": [{"charge": "+1", "starting_structures": "33", "it_is": "N bonded to an O", "bonds": ["O–N at 1.485 Å"], "its_anions": [{"atom": "O", "its_metals_(and_how_many_O_each_has)": "In at 2.18 Å (6 O), In at 2.26 Å (5 O)", "Bader_charge_e": -0.89}, {"atom": "N", "its_metals_(and_how_many_O_each_has)": "Ga at 1.96 Å (3 O), Ga at 1.98 Å (3 O), Ga at 2.04 Å (4 O)", "Bader_charge_e": -0.9}], "from_the_chosen_site_Å": 0.95, "film's_change": {"furthest_move": "O by 1.70 Å", "move_over_0.5_Å": "1 O and 1 Ga", "bonds_broken": "1 In–O and 1 Ga–O", "bonds_made": "1 In–O and 2 Ga–O"}, "atoms_within_3.5_Å_xyz": "O -0.24 -0.65 -0.27; N 0.24 0.65 0.27; Ga -0.93 2.06 -0.45; Ga 2.06 0.84 -0.62; Ga 0.28 0.55 2.24; In -2.12 -0.87 -1.34; In 0.14 -2.82 0.22; O -1.95 1.25 -1.71; O 1.28 1.11 -2.37; O 2.64 0.69 1.29; O 1.05 -0.99 2.93; O -1.46 0.24 2.92; O -3.15 -0.24 0.93; O 2.02 -2.57 0.96; O -1.67 -2.91 -0.77; O -2.04 2.57 1.04", "its_own_atoms'_wavenumbers_cm⁻¹": [857, 663, 559, 437, 367, 190], "highest_filled_Kohn–Sham_level,_where_it's_over_the_valence_edge_and_lies_at_the_defect,_from_the_conduction_edge_eV": {"HSE06": -2.6, "DD-PBE0": -3.53, "HISS": -3.5, "HSE06, relaxed": -2.54}, "formation_energy_eV": {"r²SCAN": 4.59, "HSE06": 4.74, "DD-PBE0": 5.18, "HISS": 5.42, "HSE06, relaxed": 4.74}, "of_which_the_images'_correction_in_r²SCAN_eV": 0.09, "to_add_for_a_free_energy_eV": {"against": "1 bar of N₂ and 0.2 bar of O₂", "100 °C": -0.07}}, {"charge": "0", "starting_structures": "7, of which 1 shared their charge with a band, or had no bond to hold it", "its_anions": [{"atom": "N", "its_metals_(and_how_many_O_each_has)": "Ga at 1.89 Å (3 O), Ga at 1.93 Å (3 O), Ga at 2.00 Å (4 O)", "Bader_charge_e": -1.17, "spin": 0.77}], "atoms_with_at_least_0.1_of_the_hole's_spin": [{"atom": "N", "its_metals_(and_how_many_O_each_has)": "Ga at 1.89 Å (3 O), Ga at 1.93 Å (3 O), Ga at 2.00 Å (4 O)", "Bader_charge_e": -1.17, "spin": 0.77, "is_the_defect's_own_atom": true}], "from_the_chosen_site_Å": 0.25, "film's_change": {"furthest_move": "O by 0.71 Å", "move_over_0.5_Å": "1 O", "bonds_broken": "1 In–O", "bonds_made": "1 Ga–O"}, "atoms_within_3.5_Å_xyz": "N 0.00 0.00 0.00; Ga -1.16 1.18 -0.92; Ga -0.01 -0.39 1.89; Ga 1.54 -0.63 -1.11; O 2.36 -0.45 0.76; O 0.55 -2.20 -1.57; O -2.39 1.64 0.50; O 0.87 0.15 -2.82; O -2.14 0.19 -2.13; O -0.26 2.71 -1.44; O -1.79 -0.72 2.40; O 0.28 1.23 2.81; O 1.83 2.40 0.74; O 0.76 -1.93 2.56; Ga -3.11 0.26 1.47", "formation_energy_eV": {"r²SCAN": 4.49, "HSE06": 4.59, "DD-PBE0": 4.6, "HISS": 4.72, "HSE06, relaxed": 4.57}}, {"charge": "−1", "starting_structures": "25", "it_is": "a nitride ion", "its_anions": [{"atom": "N", "its_metals_(and_how_many_O_each_has)": "Ga at 1.90 Å (3 O), Ga at 1.93 Å (4 O), Ga at 2.00 Å (4 O)", "Bader_charge_e": -1.6}], "from_the_chosen_site_Å": 0.48, "film's_change": {"furthest_move": "O by 0.55 Å", "move_over_0.5_Å": "1 O", "bonds_made": "1 In–O and 1 Ga–O"}, "atoms_within_3.5_Å_xyz": "N 0.00 0.00 0.00; Ga -0.86 1.57 -0.63; Ga 0.29 0.07 1.91; Ga 1.78 -0.17 -0.91; O 2.44 0.14 1.10; In -2.10 -1.17 -1.43; O -1.94 0.88 -1.95; O 1.44 -1.97 -1.66; O 1.36 0.66 -2.63; O -1.45 -0.17 2.72; O -2.07 2.14 0.80; In 0.36 -3.16 -0.22; O -3.15 -0.67 0.71; O 1.02 -1.40 2.84; O -0.03 3.17 -1.05; O 0.50 1.76 2.86; Ga -2.77 0.80 1.81", "its_own_atoms'_wavenumbers_cm⁻¹": [667, 574, 372], "highest_filled_Kohn–Sham_level,_where_it's_over_the_valence_edge_and_lies_at_the_defect,_from_the_conduction_edge_eV": {"r²SCAN": -1.22, "HSE06": -2.05, "DD-PBE0": -2.96, "HISS": -2.84, "HSE06, relaxed": -2.02}, "formation_energy_eV": {"r²SCAN": 3.93, "HSE06": 3.83, "DD-PBE0": 3.48, "HISS": 3.81, "HSE06, relaxed": 3.77}, "of_which_the_images'_correction_in_r²SCAN_eV": 0.11, "to_add_for_a_free_energy_eV": {"against": "1 bar of N₂ and 0.2 bar of O₂", "100 °C": -0.06}}], "between_the_charges'_forms_in_r²SCAN_Å": {"+1 and 0": 1.2, "+1 and −1": 0.5, "0 and −1": 0.7}, "levels_from_the_conduction_edge_eV": {"(+1/−1)": {"r²SCAN": -0.33, "HSE06": -0.45, "DD-PBE0": -0.85, "HISS": -0.81, "HSE06, relaxed": -0.49}, "(+1/0)": {"r²SCAN": -0.1, "HSE06": -0.15, "DD-PBE0": -0.58, "HISS": -0.7, "HSE06, relaxed": -0.17}, "(0/−1)": {"r²SCAN": -0.56, "HSE06": -0.75, "DD-PBE0": -1.12, "HISS": -0.91, "HSE06, relaxed": -0.8}}, "those_levels_over_the_valence_edge_eV": {"(+1/−1)": {"r²SCAN": 1.41, "HSE06": 2.32, "DD-PBE0": 2.86, "HISS": 2.91, "HSE06, relaxed": 2.34}, "(+1/0)": {"r²SCAN": 1.64, "HSE06": 2.62, "DD-PBE0": 3.13, "HISS": 3.02, "HSE06, relaxed": 2.66}, "(0/−1)": {"r²SCAN": 1.18, "HSE06": 2.02, "DD-PBE0": 2.59, "HISS": 2.81, "HSE06, relaxed": 2.02}}, "correlation_energy_U,_the_second_electron's_level_less_the_first's_eV": {"r²SCAN": -0.46, "HSE06": -0.61, "DD-PBE0": -0.55, "HISS": -0.21, "HSE06, relaxed": -0.63}, "stablest_of_these_charges_at_the_conduction_edge,_before_any_hop": {"r²SCAN": "−1", "HSE06": "−1", "DD-PBE0": "−1", "HISS": "−1", "HSE06, relaxed": "−1"}, "those_methods_agree_on_it": true, "formation_energy_of_this_site's_bare_vacancy,_before_any_settling_elsewhere,_by_charge_eV": {"+2": {"r²SCAN": 3.49, "HSE06": 3.79, "DD-PBE0": 4.66, "HISS": 5.03, "HSE06, relaxed": 3.84}, "0": {"r²SCAN": 4.16, "HSE06": 4.03, "DD-PBE0": 4.09, "HISS": 4.54, "HSE06, relaxed": 4.01}}, "energy_of_filling_it_from_½N₂,_with_electrons_at_the_conduction_edge_eV": {"from charge 0 to −1": {"r²SCAN": -0.23, "HSE06": -0.19, "DD-PBE0": -0.61, "HISS": -0.74, "HSE06, relaxed": -0.25}, "from charge +2 to −1": {"r²SCAN": 0.44, "HSE06": 0.04, "DD-PBE0": -1.18, "HISS": -1.22, "HSE06, relaxed": -0.08}}, "note_on_the_runs": "A run of rough relaxations has up to four, with the time of all and the steps of the longest.", "run_times": ["rough r²SCAN relaxations of a search, in our DFT code, 26 runs (180 atoms): 150 to 1,554 s each on 4 vCPUs (AMD EPYC, Intel Xeon).", "relaxations with a learned potential, and not DFT, 2 runs (180 atoms): 5 to 7 s each on one shared H100.", "r²SCAN relaxation and single point, in our DFT code, 5 runs (180 atoms): 179 to 492 s each on 8 vCPUs (AMD EPYC, Intel Xeon).", "single points in HSE06, DD-PBE0, HISS, with the search for lower states, in our DFT code, 3 runs (180 atoms): 50 to 140 s each on one H100.", "HSE06 relaxation and single point, in our DFT code, 3 runs (180 atoms): 24 to 50 s each on one H100.", "r²SCAN force constants by finite differences, in our DFT code, 3 runs (180 atoms): 282 to 582 s each on 8 vCPUs (AMD EPYC, Intel Xeon).", "the molecule N₂ in each method, with its modes, in our DFT code (2 atoms): 189 s on 8 vCPUs (AMD EPYC).", "the molecule O₂ in each method, in our DFT code (2 atoms): 256 s on 8 vCPUs (AMD EPYC).", "rough r²SCAN relaxations of a search, in our DFT code (180 atoms): 55 s on 8 vCPUs (AMD EPYC).", "r²SCAN relaxation and single point, in our DFT code (180 atoms): 15 s on one H200.", "single points in HSE06, DD-PBE0, HISS, with the search for lower states, in our DFT code (180 atoms): 53 s on one H200.", "HSE06 relaxation and single point, in our DFT code (180 atoms): 26 s on one H200.", "single points in r²SCAN, HSE06, DD-PBE0, HISS, with the search for lower states, in our DFT code (180 atoms): 165 s on one H100.", "single points in HSE06, with the search for lower states, in our DFT code (180 atoms): 39 s on one H200."]}